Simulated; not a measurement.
{"formula": "Bi2GeSe4", "space_group": "R-3m", "property": "Seebeck coefficient against doping and temperature", "of": {"carriers": "holes"}, "method": {"name": "Boltzmann equation at a constant relaxation time, on HSE06's bands with spin–orbit coupling, as our own script fitted them to its levels and r²SCAN's", "program": "The DFT code and BoltzTraP2 26.3.1", "known_error": "In our tests on 16 doped crystals with gaps under 1 eV in r²SCAN, it missed 66 measured coefficients by 20 μV/K in the median, and nine in ten by under 70. Our checks add no k-points between the lines that a note describes, so a value can occasionally be off by several times what they show, above all where many bands cross near an edge, as in a supercell."}, "notes": ["Each mass is that of one parabolic band with as many holes and the same conductivity or Seebeck coefficient. Those are of the holes alone, and count the undoped crystal's own among them.", "The values without an axis are for grains of all orientations side by side.", "While one sign of carrier conducts, the coefficient depends on how the relaxation time changes with energy, and not on its length. The second set of values has scattering in proportion to the density of states, which in doped crystals missed measurements by more, nearly always falling short, and sometimes had the wrong sign.", "Doping only moves the Fermi level in the static crystal's bands, which is crude at 10²¹ per cm³. Phonon drag and polarons are left out, and whether the crystal can be so doped or so heated isn't calculated.", "The remaining notes are on the crystal's structure and ground state.", "The ground state's two gaps alone don't show whether spin–orbit coupling has inverted the bands.", "Without spin–orbit coupling, the gap in r²SCAN+rVV10 of a compound of Pb, Bi or Po can be far wider than the real one, as it is in PbTe and Bi₂Te₃.", "With spin–orbit coupling a gap in r²SCAN+rVV10 is usually too narrow, unless the bands are inverted, so it needn't be nearer the real one than the gap without."], "caution": "Some of these results are doubtful; see the notes after them.", "values": {"net_doping_per_cm3": [1e+18, 1e+19, 1e+20, 1e+21], "seebeck_coefficient_microvolt_per_K": {"300 K": [319, 167, 135, 65], "600 K": [342, 367, 236, 114], "900 K": [64, 325, 303, 147]}, "seebeck_coefficient_with_scattering_by_density_of_states_microvolt_per_K": {"300 K": [232, 68, -15, 6], "600 K": [75, 171, 39, 15], "900 K": [-143, 3, 98, 27]}, "seebeck_coefficient_by_axis_microvolt_per_K": {"a": {"300 K": [318, 164, 124, 62], "600 K": [310, 351, 222, 109], "900 K": [12, 287, 291, 142]}, "c": {"300 K": [323, 186, 185, 73], "600 K": [498, 434, 282, 127], "900 K": [359, 465, 338, 160]}}, "conductivity_over_relaxation_time_1e18_per_ohm_m_s": {"300 K": [0.12, 1.0, 7.5, 60], "600 K": [0.12, 0.78, 6.7, 52], "900 K": [0.59, 0.81, 5.6, 45]}, "conductivity_over_relaxation_time_by_axis_1e18_per_ohm_m_s": {"a": {"300 K": [0.15, 1.3, 9.1, 63], "600 K": [0.14, 0.95, 7.8, 56], "900 K": [0.75, 0.95, 6.2, 47]}, "c": {"300 K": [0.047, 0.4, 4.3, 52], "600 K": [0.058, 0.45, 4.6, 46], "900 K": [0.27, 0.52, 4.3, 40]}}, "undoped_seebeck_coefficient_microvolt_per_K": {"300 K": -103, "600 K": -23, "900 K": 21}, "undoped_seebeck_coefficient_with_scattering_by_density_of_states_microvolt_per_K": {"300 K": -221, "600 K": -185, "900 K": -152}, "undoped_seebeck_coefficient_by_axis_microvolt_per_K": {"a": {"300 K": -116, "600 K": -59, "900 K": -29}, "c": {"300 K": -3, "600 K": 225, "900 K": 326}}, "undoped_conductivity_over_relaxation_time_1e18_per_ohm_m_s": {"300 K": 0.0011, "600 K": 0.092, "900 K": 0.6}, "undoped_conductivity_over_relaxation_time_by_axis_1e18_per_ohm_m_s": {"a": {"300 K": 0.0015, "600 K": 0.12, "900 K": 0.77}, "c": {"300 K": 0.00039, "600 K": 0.035, "900 K": 0.25}}, "undoped_carriers_of_each_sign_per_cm3": {"300 K": 3900000000000000.0, "600 K": 4.6e+17, "900 K": 4.1e+18}, "fermi_level_below_the_valence_band_top_eV": {"300 K": [-0.02, 0.06, 0.17, 0.32], "600 K": [-0.14, -0.02, 0.12, 0.3], "900 K": [-0.21, -0.14, 0.04, 0.26]}, "conductivity_mass_in_electron_masses": {"300 K": [0.24, 0.27, 0.38, 0.47], "600 K": [0.35, 0.36, 0.42, 0.54], "900 K": [0.48, 0.48, 0.51, 0.63]}, "seebeck_mass_in_electron_masses": {"300 K": [0.25, 0.33, 1.1, 2.2], "600 K": [0.8, 0.89, 1.4, 2.1], "900 K": [1.4, 1.5, 1.6, 2.0]}, "highest_power_factor_over_relaxation_time_1e10_W_per_m_K2_s": {"300 K": 25, "600 K": 70, "900 K": 97}, "doping_at_that_power_factor_per_cm3": {"300 K": 1e+21, "600 K": 8e+20, "900 K": 8e+20}, "seebeck_coefficient_at_that_power_factor_microvolt_per_K": {"300 K": 65, "600 K": 127, "900 K": 160}, "with_a_coefficient_of_at_least_100_microvolt_per_K": {"highest_power_factor_over_relaxation_time_1e10_W_per_m_K2_s": {"300 K": 23}, "doping_at_that_power_factor_per_cm3": {"300 K": 3e+20}, "seebeck_coefficient_at_that_power_factor_microvolt_per_K": {"300 K": 100}}, "gap_of_these_bands_eV": 0.33}, "structure": {"cell": {"a": 4.092, "c": 39.115}, "sites": [["Bi", "6c", 0, 0, 0.4237], ["Ge", "3a", 0, 0, 0], ["Se", "6c", 0, 0, 0.1307], ["Se", "6c", 0, 0, 0.2935]], "relaxed_in": "r²SCAN+rVV10", "starting_structure": "a calculated one from the Alexandria database"}, "ground_state": {"method": "r²SCAN+rVV10", "program": "dft", "energy_above_hull_meV_per_atom": 27, "magnetic_order": "none"}, "notes_on_the_results": {"notes": ["The bands are r²SCAN's, corrected by a fit to HSE06's own levels at 46 k-points. Near the edges the fit misses a point that is left out of it by about 2 meV, on average.", "The bands have a gap of 0.33 eV, against a gap of 0.21 eV in r²SCAN with spin–orbit coupling. HSE06 was made self-consistent on a thin k-mesh, which can widen a narrow gap by about 0.05 eV.", "The sums count the calculated bands' states within 1.2 eV of the band edges, with BoltzTraP2's limit on the Fermi function's argument (fd._FD_XMAX) set to 60. For the second set, our script finds the mean squared velocity at each energy in bins of 0.005 meV, on up to eight randomly shifted k-meshes.", "BoltzTraP2 interpolated the bands from 2,162 k-points that symmetry leaves distinct, and misses further points near the edges by about 1 meV. The crystal's lattice planes lie up to 13.0 Å apart, so each k-point near a band edge was put on a line of 16 across the zone, at right angles to those planes. As a check, the sums were repeated with lines of half as many, and with a Fourier series that is smoother from one line to the next, each time with other random shifts. That changes the given tables of Seebeck coefficients and conductivities by 1% or less, with a coefficient's size taken as at least 86 μV/K and at most 500.", "The undoped crystal's own electrons and holes change the coefficient by 10 μV/K or more up to 10¹⁸ per cm³ at 600 K and up to 10¹⁹ at 900 K, and the second set's often at heavier doping and lower temperature too. Those values hang on the gap, and on giving electrons and holes the same relaxation time.", "The undoped values hang on the gap, and the coefficient above all on the assumption that electrons and holes have the same relaxation time. At 900 K the two sets disagree even in its sign, so the bands alone don't settle it. At 300 K they hold only for a perfect crystal, since a real one's defects can outnumber so few carriers.", "The highest power factor is sought among the dopings of 10¹⁷ to 10²¹ per cm³ that give the coefficient the carriers' own sign, and leave the Fermi level within 0.5 eV of the gap. At 300 K it is still rising at one of those limits. At 300 K its coefficient is under 100 μV/K in size, so the carriers' own conduction of heat would leave a poor thermoelectric."]}, "run_times": {"this_property": ["r²SCAN single point, 2 runs (7 atoms): 9 s (64 k-points) and 13 s (256 k-points) on 4 vCPUs (AMD EPYC).", "r²SCAN single point with band energies, 2 runs (7 atoms, 64 k-points): 7 s (bands at 3 k-points) and 14 s (bands at 49 k-points) on 4 vCPUs (AMD EPYC).", "r²SCAN+SOC single point with band energies, 19 runs (7 atoms, 64 k-points): from 11 s (bands at 30 k-points) to 65 s (bands at 127 k-points) on 16 vCPUs, summing to 13 min.", "r²SCAN+SOC single point with band energies, 2 runs (7 atoms, 64 k-points): 16 s (bands at 4 k-points) and 23 s (bands at 12 k-points) on 4 vCPUs (AMD EPYC).", "Gaussian-process model of a hybrid's correction to the bands, 3 runs: 1 s each on 4 vCPUs (Intel Xeon), summing to 3 s.", "HSE06+SOC single point with band energies, 2 runs (7 atoms, 16 k-points, light settings): 1.9 min (bands at 19 k-points) and 2.5 min (bands at 23 k-points) on 16 vCPUs (AMD EPYC).", "BoltzTraP2, band interpolation and Boltzmann transport, 3 runs (7 atoms, 5 bands): from 53 s (1,090 irreducible k-points) to 91 s (2,162 irreducible k-points) on 4 vCPUs (AMD EPYC), summing to 3.7 min.", "Together these used 4.9 vCPU-hours."]}}